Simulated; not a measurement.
{"formula": "Sc4Pt2Au", "space_group": "R-3m", "property": "orbital make-up of the electronic states", "method": {"name": "r²SCAN, with Löwdin's projections of the states", "program": "our DFT code", "known_error": "In our tests on 61 crystals, our DFT code and VASP agreed within 0.05 eV on a centre and 1 point on a share nine times in ten, but another choice of orbitals often changes a share by 10 to 60% of itself, and typically moves a centre by 0.1 eV, or by 0.3 for an early metal's d and 0.7 for a metal's p."}, "notes": ["Our DFT code projects the states on free atoms' orbitals, made orthogonal by Löwdin's method, and our own script averages over energy, so counts and shares are approximate.", "A shell's centre is the mean energy of the middle 80% of its filled states, over all its element's atoms, and its marks are the means around their 10% and 90% points. Its count includes its share of the bonds, so a formally empty shell has one too.", "Energies are from the Fermi level, and states are counted down to −12 eV, or −17 for Sc 3d. A shell may have gaps between its marks, so its centre is a mean and needn't be a level. Weight in a distant band can pull a mark far out, and the centre too.", "Densities of states are of both spins, and are converged to about 5%, except beside narrow peaks and in dips. Those at the Fermi level are averaged over about 0.1 eV, so beside a steep edge they take in its tail.", "The rest of the states lies in shells that aren't named, such as most elements' outer s, or in no orbital, as between the atoms. Most metals' empty p shells aren't projected on, so their neighbours' counts and shares take in part of that weight.", "The d shell of Sc is wide enough to take in part of the neighbours' states, so its weight in the filled states and at the Fermi level can be too high.", "These states are calculated without spin–orbit coupling, which would split Au 5d and Pt 5d."], "structure": {"cell": {"a": 4.64, "c": 22.506}, "sites": [["Sc", "6c", 0, 0, 0.1287], ["Sc", "6c", 0, 0, 0.3799], ["Pt", "6c", 0, 0, 0.2499], ["Au", "3a", 0, 0, 0]], "relaxed_in": "r²SCAN", "starting_structure": "a calculated one from the Alexandria database"}, "values": {"filled_shells": {"Sc 3d": {"electrons_per_atom": 1.8, "centre_eV": -2.43, "lower_mark_eV": -5.4, "upper_mark_eV": -0.3}, "Pt 5d": {"electrons_per_atom": 9.0, "centre_eV": -3.97, "lower_mark_eV": -4.9, "upper_mark_eV": -3.2}, "Au 5d": {"electrons_per_atom": 9.5, "centre_eV": -5.49, "lower_mark_eV": -6.1, "upper_mark_eV": -3.7}}, "states_at_the_fermi_level_per_eV_per_atom": 0.67, "mean_states_per_eV_per_atom_in_ranges_from_the_fermi_level": {"−1.5 to 0 eV": 0.51, "−0.3 to 0 eV": 0.62, "0 to 0.3 eV": 0.67, "0 to 1.5 eV": 1.21}, "shares_at_the_fermi_level_percent": {"Sc 3d": 61, "Pt 5d": 8, "Au 5d": 4, "the rest": 27}, "states_at_the_fermi_level_per_eV_per_atom_of_its_element": {"Sc 3d": 0.72, "Pt 5d": 0.19, "Au 5d": 0.2}}, "ground_state": {"method": "r²SCAN", "program": "our DFT code", "energy_above_hull_meV_per_atom": 42, "magnetic_order": "none"}, "notes_on_the_results": {"notes": ["Within 1.5 eV of the Fermi level the density of states, per eV and atom and averaged over about 0.1 eV, is highest (1.55) at +1.20 eV. Within 1.5 eV of the Fermi level it is lowest (0.26) at −1.40 eV."]}, "run_times": {"this_property": ["Our DFT code, r²SCAN single point with density of states (7 atoms, 9×9×9 k-mesh, 17×17×17 k-mesh for the density of states): 23 s on 16 vCPUs (AMD EPYC)."]}}